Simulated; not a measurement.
{"formula": "Mn4Ni4Pt5", "space_group": "I4/m", "property": "magnetic ground state among collinear orders", "method": {"name": "r²SCAN", "program": "dft", "known_error": "On metals of V to Ni other than oxides and halides in our tests, it told rightly whether a magnet has a net moment or is an antiferromagnet in 82 of 96, made strong magnets' net moments 14% too large on average, and gave moments to 13 of 22 that have no magnetic order. Its competing phases and elements may have used any of our builds. Put on one zero, their energies agreed within 0.13 meV per atom in nine of ten, but about one magnetic run in fifty ended in another state."}, "notes": ["The moments are spins alone, and a site's is that within a sphere whose radius is about 0.4 of its atom's shortest bond.", "A label such as Pt2 counts that element's sites, in the structure's order.", "The values with spin–orbit coupling rest on a further run, with no atom moved and the spins started along c. All the others leave it out.", "Plain r²SCAN's moments in the antiferromagnetic metals that we tested were about right where the measured ones are large, but 1 to 2 μB too high where those are about 2 μB or less. Plain r²SCAN also gives moments, small or large, to many metals that have no magnetic order."], "caution": "Some of these results are doubtful; see the notes after them.", "values": {"magnetic_order": "antiferromagnetic", "kind_of_order_is_decided_in_this_method": true, "net_moment_μB_per_formula_unit": 0.0, "site_moments_μB": {"Mn": [3.88, -3.88], "Ni": [0.72, -0.72], "Pt2": [0.09, -0.09]}, "with_spin_orbit": {"sizes_of_spin_moments_μB": {"Mn": 3.87, "Ni": 0.68}}, "without_it_on_the_same_k_points": {"sizes_of_spin_moments_μB": {"Mn": 3.88, "Ni": 0.7}}, "list_of_orders": [{"order": "the ground state's order (spins opposed in all of the Mn–Mn pairs at 2.84 Å and half at 3.77 Å)", "energy_meV_per_magnetic_atom": -4.4}, {"order": "parallel spins", "energy_meV_per_magnetic_atom": 0}, {"order": "spins opposed in all of the Mn–Mn pairs at 2.84 Å and none at 3.77 Å", "energy_meV_per_magnetic_atom": 5.6}, {"order": "spins opposed in half of the Mn–Mn pairs at 2.84 Å and 1/4 at 3.77 Å", "energy_meV_per_magnetic_atom": 6.3}]}, "structure": {"cell": {"a": 9.708, "c": 3.75}, "sites": [["Mn", "8h", 0.1472, 0.2351, 0], ["Ni", "8h", 0.0688, 0.6022, 0], ["Pt", "2a", 0, 0, 0], ["Pt", "8h", 0.2941, 0.4571, 0]], "relaxed_in": "r²SCAN", "starting_structure": "a calculated one from the Alexandria database"}, "ground_state": {"method": "r²SCAN", "program": "dft", "energy_above_hull_meV_per_atom": 107}, "notes_on_the_results": {"notes": ["By their coarse meshes of k-points, the list's energies can be several meV off.", "Spins are parallel out to 2.71 Å, and opposed in all of the Mn–Mn pairs at 2.75 Å and in all of the Mn–Ni pairs at 2.92 Å.", "This is the lowest state found from 11 collinear starts. The list's distances and energies, per Mn or Ni atom, are from rougher runs with fewer k-points, on the structure relaxed from parallel spins. With the two compared states relaxed and with the full k-points, this state lies 9.1 meV per Mn or Ni atom below parallel spins. The list leaves out further states, from +14.4 up."]}}